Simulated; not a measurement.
{"formula": "In4B6O15", "space_group": "R3", "property": "Seebeck coefficient against doping and temperature", "of": {"carriers": "electrons"}, "method": {"name": "Boltzmann equation at a constant relaxation time, on HSE06's bands with spin–orbit coupling, as our own script fitted them to its levels and r²SCAN's", "program": "The DFT code and BoltzTraP2 26.3.1", "known_error": "In our only tests with gaps over 1 eV in r²SCAN, on three oxides and TiCoSb, whose gaps reach 2.2 eV, it fell short of all 14 measured coefficients, typically by a third."}, "notes": ["BoltzTraP2 interpolated the bands from 83 k-points that symmetry leaves distinct, and misses further points near the edges by about 1 meV.", "Each mass is that of one parabolic band with as many electrons and the same conductivity or Seebeck coefficient.", "The values without an axis are for grains of all orientations side by side.", "While one sign of carrier conducts, the coefficient depends on how the relaxation time changes with energy, and not on its length. The second set of values has scattering in proportion to the density of states, which in doped crystals missed measurements by more, nearly always falling short, and sometimes had the wrong sign.", "The highest power factor is sought among the dopings of 10¹⁷ to 10²¹ per cm³ that give the coefficient the carriers' own sign, and leave the Fermi level within 0.5 eV of the gap.", "Doping only moves the Fermi level in the static crystal's bands, which is crude at 10²¹ per cm³. Phonon drag and polarons are left out, and whether the crystal can be so doped or so heated isn't calculated.", "The remaining notes are on the crystal's structure and ground state.", "The gap in r²SCAN is typically 20 to 30% too narrow, by our tests."], "caution": "Some of these results are doubtful; see the notes after them.", "structure": {"cell": {"a": 13.006, "c": 6.748}, "sites": [["In", "3a", 0, 0, 0], ["In", "9b", 0.0396, 0.7803, 0.0624], ["B", "9b", 0.1783, 0.051, 0.3234], ["B", "9b", 0.1884, 0.7168, 0.3219], ["O", "9b", 0.0447, 0.1476, 0.2064], ["O", "9b", 0.0753, 0.6871, 0.276], ["O", "9b", 0.1483, 0.1262, 0.8433], ["O", "9b", 0.1599, 0.0493, 0.5267], ["O", "9b", 0.1837, 0.7878, 0.9009]], "relaxed_in": "r²SCAN", "starting_structure": "a guess, made by putting other elements into another crystal's structure, and relaxing or resizing it with learned potentials"}, "values": {"net_doping_per_cm3": [1e+18, 1e+19, 1e+20, 1e+21], "seebeck_coefficient_microvolt_per_K": {"300 K": [-415, -223, -75, null], "600 K": [-506, -310, -133, null], "900 K": [-559, -362, -176, null]}, "seebeck_coefficient_with_scattering_by_density_of_states_microvolt_per_K": {"300 K": [-365, -179, -49, null], "600 K": [-456, -262, -95, null], "900 K": [-508, -312, -131, null]}, "seebeck_coefficient_by_axis_microvolt_per_K": {"a": {"300 K": [-415, -224, -75, null], "600 K": [-506, -310, -133, null], "900 K": [-559, -362, -176, null]}, "c": {"300 K": [-415, -223, -74, null], "600 K": [-505, -309, -132, null], "900 K": [-558, -361, -175, null]}}, "conductivity_over_relaxation_time_1e18_per_ohm_m_s": {"300 K": [0.051, 0.51, 4.9, null], "600 K": [0.049, 0.49, 4.8, null], "900 K": [0.048, 0.48, 4.7, null]}, "conductivity_over_relaxation_time_by_axis_1e18_per_ohm_m_s": {"a": {"300 K": [0.051, 0.51, 4.9, null], "600 K": [0.049, 0.49, 4.8, null], "900 K": [0.048, 0.48, 4.7, null]}, "c": {"300 K": [0.051, 0.51, 4.9, null], "600 K": [0.049, 0.49, 4.8, null], "900 K": [0.048, 0.47, 4.6, null]}}, "fermi_level_above_the_conduction_band_bottom_eV": {"300 K": [-0.06, 0.01, 0.14, null], "600 K": [-0.17, -0.05, 0.12, null], "900 K": [-0.31, -0.13, 0.09, null]}, "conductivity_mass_in_electron_masses": {"300 K": [0.55, 0.56, 0.58, null], "600 K": [0.57, 0.57, 0.59, null], "900 K": [0.59, 0.59, 0.61, null]}, "seebeck_mass_in_electron_masses": {"300 K": [0.54, 0.54, 0.55, null], "600 K": [0.55, 0.55, 0.56, null], "900 K": [0.55, 0.55, 0.56, null]}, "highest_power_factor_over_relaxation_time_1e10_W_per_m_K2_s": {"300 K": 3.1, "600 K": 8.4, "900 K": 15}, "doping_at_that_power_factor_per_cm3": {"300 K": 4e+19, "600 K": 1e+20, "900 K": 2e+20}, "seebeck_coefficient_at_that_power_factor_microvolt_per_K": {"300 K": -129, "600 K": -135, "900 K": -138}, "gap_of_these_bands_eV": 5.18}, "ground_state": {"method": "r²SCAN", "program": "dft", "energy_above_hull_meV_per_atom": 100, "magnetic_order": "none"}, "notes_on_the_results": {"notes": ["The bands are r²SCAN's, corrected by a fit to HSE06's own levels at 36 k-points. Near the edges the fit misses a point that is left out of it by about 2 meV, on average.", "The bands have a gap of 5.18 eV, against a gap of 4.05 eV in r²SCAN with spin–orbit coupling.", "Within 0.3 eV of their bottom, the conduction bands have minima at Γ (one valley).", "A null Seebeck coefficient at one doping is where the Fermi level would lie over 0.5 eV beyond the gap, which wasn't calculated."]}, "run_times": {"this_property": ["r²SCAN+SOC single point with band energies, 5 runs (25 atoms, 32 k-points): from 15 s (bands at 5 k-points) to 1.7 min (bands at 87 k-points) on 16 vCPUs (Intel Xeon), summing to 3.9 min.", "Gaussian-process model of a hybrid's correction to the bands, 3 runs: 1 s each on 4 vCPUs (Intel Xeon), summing to 3 s.", "HSE06+SOC single point with band energies, 5 runs (25 atoms, 3×3×3 k-mesh, bands at 6 k-points, light settings): 2.7 to 5.8 min each on 32 vCPUs (Intel Xeon), summing to 23 min.", "BoltzTraP2, band interpolation and Boltzmann transport (25 atoms, 24 bands, 83 irreducible k-points): 6 s on 4 vCPUs (Intel Xeon).", "BoltzTraP2, band interpolation and search for valleys (25 atoms, 24 bands, 83 irreducible k-points): 2 s on 4 vCPUs (Intel Xeon).", "Together these used 13 vCPU-hours."]}}